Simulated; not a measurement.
{"formula": "SrAgGa", "space_group": "C2/m", "property": "relaxed structure and formation energy", "method": {"name": "r²SCAN", "program": "dft", "known_error": "On alloys and other crystals with few anions or none in our tests, it missed measured formation enthalpies by 0.05 eV per atom and volumes by 1.5% on average. Its competing phases and elements may have used any of our builds. Put on one zero, their energies agreed within 0.13 meV per atom in nine of ten, but about one magnetic run in fifty ended in another state."}, "notes": ["A learned potential took the relaxation's first steps, and DFT finished it. No distortion of lower symmetry was looked for, except any that an order of spins or orbitals brings, so the crystal may be unstable against one.", "The hull is built from a list of measured and predicted phases of these elements, in the same method. Most of those were relaxed by a learned potential and then loosely by DFT, which in a few left the potential's cell as it was.", "In our tests the cohesive energies of 22 transition metals missed by 0.4 eV per atom on average, and a compound carries its elements' errors in proportion.", "The states at the Fermi level are averaged over about 0.1 eV.", "The formation energy is relative to fcc Sr (ferromagnetic in r²SCAN, unlike the real metal; the moments lower that metal by about 8 meV per Sr atom), fcc Ag and α-Ga.", "Our list of phases has no other structure of this formula, so none was compared."], "structure": {"cell": {"a": 10.885, "b": 4.817, "c": 7.773, "beta": 133.24}, "sites": [["Sr", "4i", 0.2421, 0, 0.195], ["Ag", "4i", 0.4326, 0, 0.7536], ["Ga", "4i", 0.0501, 0, 0.3934]], "relaxed_in": "r²SCAN", "before_relaxation": {"source": "a calculated one from the Alexandria database", "space_group": "C2/m", "cell": {"a": 10.989, "b": 4.85, "c": 7.904, "beta": 133.83}, "sites": [["Sr", "4i", 0.2427, 0, 0.1951], ["Ag", "4i", 0.4329, 0, 0.7555], ["Ga", "4i", 0.0515, 0, 0.3939]]}}, "values": {"formation_energy_eV_per_atom": -0.402, "energy_above_hull_meV_per_atom": 43, "cohesive_energy_eV_per_atom": 2.9, "band_gap_eV": 0.0, "states_at_fermi_level_per_eV_per_atom": 0.38, "unenhanced_sommerfeld_coefficient_mJ_per_K2_per_mol_of_atoms": 0.91, "density_g_per_cm3": 5.93, "volume_Å3_per_atom": 24.74, "magnetic_order": "none", "dimensions_of_bonding": 3, "is_polar": false, "nearest_neighbours_Å": {"Ga–Ga": 2.53, "Ag–Ga": 2.73, "Sr–Ag": 3.26}, "neighbours": {"Sr": "6 Ag at 3.26 to 3.62 Å, 6 Ga at 3.33 to 3.51 Å and 3 Sr (1 at 3.88 and 2 at 3.97 Å)", "Ag": "3 Ga (2 at 2.73 and 1 at 3.03 Å), 1 Ag at 3.02 Å and 6 Sr at 3.26 to 3.62 Å", "Ga": "1 Ga at 2.53 Å, 3 Ag (2 at 2.73 and 1 at 3.03 Å) and 6 Sr at 3.33 to 3.51 Å"}, "lowest_mixture_of_other_formulas": [{"formula": "SrAg2", "space_group": "Imma", "share_of_atoms": 0.5, "formation_energy_eV_per_atom": -0.287, "structure_is_from": "the Materials Project"}, {"formula": "SrGa2", "space_group": "P6/mmm", "share_of_atoms": 0.5, "formation_energy_eV_per_atom": -0.602, "structure_is_from": "the Materials Project"}], "energy_above_that_mixture_meV_per_atom": 43}, "notes_on_the_results": {"notes": ["The relaxed crystal is itself among the listed phases, one from Alexandria.", "No lower state came from starting with parallel spins."]}, "run_times": {"relaxation_and_ground_state": ["The learned potential PET-MAD, first guess at the structure, which DFT may not use (6 atoms): 11 s on 4 vCPUs (Intel Xeon).", "r²SCAN single point, 5 runs (6 atoms): from 9 s (60 k-points, spin-polarised) to 22 s (640 k-points) on 4 vCPUs, summing to 73 s.", "r²SCAN relaxation (6 atoms, 256 k-points, 6 steps): 10 s on 16 vCPUs (AMD EPYC).", "r²SCAN single point with band energies (6 atoms, 320 k-points, bands at 403 k-points): 7 s on 16 vCPUs (AMD EPYC).", "Together these used 10 vCPU-minutes."]}}